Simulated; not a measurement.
{"formula": "Er2Ge2O7", "space_group": "P4_12_12", "property": "point defect", "of": {"defect": "O vacancy", "site": ["O", "8b", 0.0342, 0.0778, 0.872]}, "method": {"name": "DD-RSH-CAM supercell at one k-point, with the atoms held where r²SCAN left them after a search in PBEsol, and corrected for its size", "program": "VASP 6.6.1, with our DFT code for the band gap and the permittivities, and pydefect 0.10.1 for the correction", "known_error": "Seven anion vacancies' levels were 0.2 eV from measured ones on average."}, "notes": ["Only the nearest neighbours are listed, so longer bonds may be left out.", "In our tests on nine oxides of Zn, Cd or main-group metals, DD-RSH-CAM's gap was always wider than the measured one, by 0.7 eV on average. So this gap may be too wide, and levels may lie nearer one edge or both than is given.", "The remaining notes are on the crystal's structure and ground state.", "A real form can lie above another if it is made at high pressure or temperature. DFT can also misrank two forms, as r²SCAN puts rutile above anatase, and hcp Co above bcc.", "Er is calculated as trivalent, with its 4f electrons held in the core, so their moment and levels are left out. Its PAW file is pslibrary's, regenerated with an added f projector that was set by agreement with VASP.", "The gap in r²SCAN is usually too narrow, but the 4f levels that are left out, above all Pr's and Tb's, can really lie inside a wide gap, and make the real one narrower still."], "caution": "Some of these results are doubtful; see the notes after them.", "structure": {"cell": {"a": 6.754, "c": 12.304}, "sites": [["Er", "8b", 0.1265, 0.3546, 0.1145], ["Ge", "8b", 0.1005, 0.151, 0.6315], ["O", "4a", 0.8041, 0.8041, 0], ["O", "8b", 0.0342, 0.0778, 0.872], ["O", "8b", 0.0645, 0.6623, 0.179], ["O", "8b", 0.1432, 0.3192, 0.2942]], "relaxed_in": "r²SCAN", "starting_structure": "a measured one from the Crystallography Open Database"}, "values": {"host_band_gap_eV": 7.56, "stable_charges": [2, 0], "further_charges_may_be_stable": true, "transition_levels": [{"charges": "+2/0", "above_valence_band_eV": 4.29, "below_conduction_band_eV": 3.26}]}, "ground_state": {"method": "r²SCAN", "program": "our DFT code", "energy_above_hull_meV_per_atom": 16, "magnetic_order_without_4f_moments": "none"}, "notes_on_the_results": {"notes": ["Charges from +2 to 0 were calculated, in a supercell of 88 atoms whose images lie 9.6 Å apart. There, at one mean-value k-point, away from Γ, VASP relaxed eight defect structures with PBEsol, and then, with r²SCAN, the best at each charge that the defect held. A relaxation stops, often at its first step in the second functional, once it is predicted to gain under 4 meV more in the first or 8 meV in the second, and that gain is counted. One that runs out of steps may have up to 50 meV left. The size correction (after Kumagai and Oba) uses a static permittivity of 10.1 to 11.7 by axis. Of three sites it is on the one that is lowest at a charge of +2, by 0.18 and 0.78 eV in PBEsol. Its other charges were started only there, and on another site its levels may differ. Of the four sites that O has, only three were calculated.", "VASP then ran DD-RSH-CAM on three of the defect's structures and on the perfect cell, with the atoms held. Those are the states that were stable in r²SCAN or might become so, and the hybrid hasn't tested any other charge. The valence-band top is the perfect cell's highest level, moved by r²SCAN's step from its k-point to the true top, and the gap of 7.6 eV is DD-RSH-CAM's by our DFT code. The 4f electrons of Er are held in the core, so any band edge, level or trapping that they would bring is left out. DD-RSH-CAM's share of exact exchange falls from 100% at short range to 29% at long range, which is the inverse of the crystal's electronic permittivity, and is half way between at 0.3 Å.", "As the Fermi level rises through the gap, the defect's charge goes from +2 to 0. (+2/0) lies 4.29 eV above the valence-band top and 3.26 eV below the conduction-band bottom. It takes more than one electron at once (negative U), and there the charge +1 lies 0.37 eV higher. No negative state was found to be stable in the gap.", "Counting from the valence-band top, the study from r²SCAN's energies, in HSE06's gap of 5.8 eV, has (+2/0) at 2.76 eV. That puts (+2/0) 3.01 eV below HSE06's conduction-band bottom.", "At a charge of +2, one Ge atom nearby moves 1.0 Å away from the site, and then has 4 O at 1.73 to 1.90 Å. At a charge of 0, its nearest Ge (at first 1.74 Å away) moves about 0.35 Å inwards.", "At a charge of +1, DD-RSH-CAM leaves a force of 1.6 eV/Å, net of any in the perfect cell, on an atom of a localised state that misses being stable by 0.37 eV, so that state might gain up to some tenths of an eV by relaxing.", "No run was made at a negative charge, since the search stops where PBEsol shows no level of the defect's own for more electrons, so such a state isn't ruled out.", "The remaining notes are on the crystal's structure and ground state.", "The crystal lies 16 meV per atom above another structure of this formula, one built by analogy with a form of Ho₂Ge₂O₇, in space group Fd-3m."]}, "run_times": {"this_property": ["Our DFT code, r²SCAN DFPT permittivity and Born charges with their ground state (44 atoms, 16 k-points, 72-point k-mesh for the field's response in a reduced basis): 13 min on 16 vCPUs (Intel Xeon).", "Our DFT code, RPA@r²SCAN dielectric matrix at one q-point with its ground state (44 atoms, 2 k-points, 2,341 empty bands, 100 eV screening cutoff): 3.9 min on 16 vCPUs (Intel Xeon).", "Our DFT code, DD-RSH-CAM single point (44 atoms, 8 k-points): 2.9 min on 16 vCPUs (Intel Xeon).", "Our DFT code, r²SCAN single point (44 atoms, 16 k-points): 27 s on 4 vCPUs (Intel Xeon).", "Our DFT code, HSE06 single point (44 atoms, 8 k-points): 1.7 min on 16 vCPUs (Intel Xeon).", "Our DFT code, r²SCAN single point with band energies (44 atoms, 75 k-points, bands at 4 k-points): 20 s on 16 vCPUs (Intel Xeon).", "Our DFT code, r²SCAN DFPT Γ-point phonons, permittivity and Born charges with their ground state (44 atoms, 16 k-points, 72-point k-mesh for the field's response in a reduced basis): 38 min on 16 vCPUs (Intel Xeon).", "pydefect, finite-size charge corrections, 10 runs: 2 to 3 s each on 4 vCPUs, summing to 25 s.", "Its runs, timed or not, include those on the perfect crystal, and the semilocal search for the defect's structures."]}}